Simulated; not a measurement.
{"formula": "Ba5PtN", "space_group": "C2/c", "property": "plasma frequency and Fermi velocity", "method": {"name": "r²SCAN", "program": "The DFT code and BoltzTraP2 26.3.1", "known_error": "In our tests on 28 metals, its plasma frequencies missed the measured ones by 13% in the median and were mostly too high, most of all in the magnets Fe and FeSn, at 1.7 and 2.6 times the measured."}, "notes": ["BoltzTraP2 interpolated the bands from 241 irreducible k-points. The sums over the Fermi surface are at 300 K, without spin–orbit coupling. The plasma frequency is Drude's, unscreened. All electrons are taken to have one mean free path λ, which isn't calculated. Correlations that make electrons heavier are left out.", "These are the figures of the magnetic order that is given, and can change much with that order.", "The remaining notes are on the crystal's structure and ground state.", "r²SCAN can give a metal moments that are too large, or that the real one lacks, and can choose the wrong order."], "caution": "The crystal's structure or ground state is in some doubt; see the notes after the results.", "structure": {"cell": {"a": 11.915, "b": 11.62, "c": 11.854, "beta": 120}, "sites": [["Ba", "4e", 0, 0.6683, 0.25], ["Ba", "8f", 0.0957, 0.2705, 0.1553], ["Ba", "8f", 0.1757, 0.0204, 0.4258], ["Pt", "4c", 0.25, 0.25, 0], ["N", "4e", 0, 0.136, 0.25]], "relaxed_in": "r²SCAN", "starting_structure": "a calculated one from the Alexandria database"}, "values": {"plasma_frequency_eV": 1.23, "rms_fermi_velocity_1e5_m_per_s": 2.4, "resistivity_times_mean_free_path_1e-16_ohm_m2": 82.0, "lowest_plasma_frequency_eV": 1.06, "highest_plasma_frequency_eV": 1.37, "resistivity_times_mean_free_path_along_best_axis_1e-16_ohm_m2": 68.9, "resistivity_times_mean_free_path_along_worst_axis_1e-16_ohm_m2": 115, "spin_polarisation_of_current_percent": -4}, "ground_state": {"method": "r²SCAN", "program": "dft", "energy_above_hull_meV_per_atom": 77, "magnetic_order": "ferromagnetic", "kind_of_order_is_decided_in_this_method": false}, "notes_on_the_results": {"notes": ["The plasma frequency is 1.37 eV along b, 1.25 at 2° from a and 1.06 at 2° from the normal to the ab plane, with a root mean square of 1.23.", "The resistivity times λ is 68.9 × 10⁻¹⁶ Ω m² along b, 74.7 at 5° from a and 115 at 5° from the normal to the ab plane, with a harmonic mean of 82.0.", "The mean plasma frequency is 0.86 eV for the majority spin and 0.89 eV for the minority spin, which add in squares. In these sums the two spins have 0.22 and 0.29 states per eV and atom, with root-mean-square velocities of 2.52 and 2.30 × 10⁵ m/s. With one relaxation time, the current's spin polarisation is 4%, in favour of the minority spin.", "The remaining notes are on the crystal's structure and ground state.", "The magnetic order is undecided, since no order with opposed spins was tried."]}, "run_times": {"this_property": ["r²SCAN single point with band energies, 5 runs (14 atoms, 147 k-points, spin-polarised): from 84 s (bands at 241 k-points) to 5.4 min (bands at 320 k-points) on 16 vCPUs, summing to 15 min.", "BoltzTraP2, band interpolation and Boltzmann transport, 3 runs (14 atoms, 13 bands): from 2 s (42 irreducible k-points) to 3 s (241 irreducible k-points) on 4 vCPUs (AMD EPYC), summing to 8 s.", "Together these used 4.0 vCPU-hours."]}}